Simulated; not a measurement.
{"formula": "ScMnNi", "space_group": "Imma", "property": "relaxed structure and formation energy", "method": {"name": "r²SCAN", "program": "dft", "known_error": "On magnetic metals in our tests, it missed measured formation enthalpies by 0.08 eV per atom and volumes by 2% on average. Its competing phases and elements may have used one too. Put on one zero, their energies agreed within 0.13 meV per atom in nine of ten, but about one magnetic run in fifty ended in another state."}, "notes": ["A learned potential took the relaxation's first steps, and DFT finished it. No distortion of lower symmetry was looked for, except any that an order of spins or orbitals brings, so the crystal may be unstable against one.", "The hull is built from a list of measured and predicted phases of these elements, in the same method. Most of those were relaxed by a learned potential and then loosely by DFT, which in a few left the potential's cell as it was.", "In our tests the cohesive energies of 22 transition metals missed by 0.4 eV per atom on average, and a compound carries its elements' errors in proportion.", "The states at the Fermi level are averaged over about 0.1 eV.", "The formation energy is relative to hcp Sc (ferromagnetic in r²SCAN, unlike the real metal; the moments lower that metal by about 40 meV per Sc atom), antiferromagnetic δ-Mn (lower in r²SCAN than its usual form) and ferromagnetic fcc Ni.", "Our list of phases has no other structure of this formula, so none was compared.", "r²SCAN can give a metal moments that are too large, or that the real one lacks, and can choose the wrong order.", "r²SCAN's large moments on Mn made several metals' volumes over 5% too large in our tests."], "values": {"formation_energy_eV_per_atom": -0.353, "energy_above_hull_meV_per_atom": 0, "cohesive_energy_eV_per_atom": 4.32, "band_gap_eV": 0.0, "states_at_fermi_level_per_eV_per_atom": 0.57, "unenhanced_sommerfeld_coefficient_mJ_per_K2_per_mol_of_atoms": 1.33, "density_g_per_cm3": 5.85, "volume_Å3_per_atom": 15.02, "magnetic_order": "ferromagnetic", "kind_of_order_is_decided_in_this_method": true, "net_moment_μB_per_formula_unit": 3.01, "dimensions_of_bonding": 3, "is_polar": false, "nearest_neighbours_Å": {"Mn–Ni": 2.49, "Sc–Ni": 2.83}, "neighbours": {"Sc": "6 Ni (2 at 2.83 and 4 at 3.02 Å), 6 Mn (2 at 2.91 and 4 at 2.96 Å) and 4 Sc (2 at 3.07 and 2 at 3.10 Å)", "Mn": "4 Ni at 2.49 Å, 2 Mn at 2.59 Å and 6 Sc (2 at 2.91 and 4 at 2.96 Å) [icosahedron]", "Ni": "4 Mn at 2.49 Å, 2 Ni at 2.54 Å and 6 Sc (2 at 2.83 and 4 at 3.02 Å) [icosahedron]"}, "lowest_mixture_of_other_formulas": [{"formula": "Sc2MnNi3", "space_group": "P6_3/mmc", "share_of_atoms": 0.667, "formation_energy_eV_per_atom": -0.433, "structure_is_from": "Alexandria"}, {"formula": "ScMn2", "space_group": "Fd-3m", "share_of_atoms": 0.333, "formation_energy_eV_per_atom": -0.138, "structure_is_by_analogy": true}], "energy_above_that_mixture_meV_per_atom": -19}, "structure": {"cell": {"a": 5.188, "b": 5.074, "c": 6.846}, "sites": [["Sc", "4e", 0, 0.25, 0.6303], ["Mn", "4c", 0.25, 0.25, 0.25], ["Ni", "4a", 0, 0, 0]], "relaxed_in": "r²SCAN", "before_relaxation": {"source": "a calculated one from the Alexandria database", "space_group": "Imma", "cell": {"a": 4.639, "b": 5.063, "c": 7.219}, "sites": [["Sc", "4e", 0, 0.25, 0.6182], ["Mn", "4c", 0.25, 0.25, 0.25], ["Ni", "4a", 0, 0, 0]]}}, "notes_on_the_results": {"notes": ["The relaxed crystal is itself among the listed phases, one from our own calculations."]}, "run_times": {"relaxation_and_ground_state": ["The learned potential PET-OMat, first guess at the structure, which DFT may not use (6 atoms): 11 s on 4 vCPUs (AMD EPYC).", "r²SCAN single point, 3 runs (6 atoms, spin-polarised): from 16 s (5×5×5 k-mesh) to 47 s (576 k-points, light settings) on 4 vCPUs, summing to 1.8 min.", "r²SCAN relaxation, 8 runs (spin-polarised): from 11 s (6 atoms, 432 k-points, 4 steps) to 61 s (24 atoms, 108 k-points, 7 steps) on 16 vCPUs (AMD EPYC), summing to 3.5 min.", "r²SCAN single point, 5 runs (spin-polarised): from 15 s (6 atoms, 8×8×8 k-mesh, light settings) to 31 s (6 atoms, 10×10×10 k-mesh) on 4 vCPUs (AMD EPYC), summing to 1.7 min.", "r²SCAN single point, 14 runs (spin-polarised): from 10 s (12 atoms, 288 k-points, light settings) to 60 s (24 atoms, 240 k-points) on 16 vCPUs (AMD EPYC), summing to 5.3 min.", "r²SCAN single point with band energies (6 atoms, 10×10×10 k-mesh, bands at 371 k-points, spin-polarised): 20 s on 16 vCPUs (AMD EPYC).", "Together these used 2.7 vCPU-hours."]}}